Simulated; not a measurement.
{"formula": "Yb8Ge3Sb5", "space_group": "I4/mmm", "property": "magnetic ground state among collinear orders", "method": {"name": "r²SCAN+rVV10", "program": "dft", "known_error": "On compounds of Ce, Yb and the actinides in our tests, it told rightly whether a magnet has a net moment or is an antiferromagnet in 29 of 41, and gave moments to 30 of 43 that have no magnetic order. Its competing phases and elements may have used any of our builds. Put on one zero, their energies agreed within 0.13 meV per atom in nine of ten, but about one magnetic run in fifty ended in another state."}, "notes": ["The moments are spins alone, and a site's is that within a sphere whose radius is about 0.4 of its atom's shortest bond.", "A label such as Yb1 counts that element's sites, in the structure's order.", "r²SCAN binds trivalent Yb too weakly, by about 0.6 eV for each Yb atom beyond its usual error, and divalent YbCl₂ by 0.4, in our tests against measurement."], "caution": "Some of these results are doubtful; see the notes after them.", "structure": {"cell": {"a": 15.793, "c": 6.76}, "sites": [["Yb", "8h", 0.375, 0.375, 0], ["Yb", "8i", 0.1859, 0, 0], ["Yb", "16k", 0.1461, 0.6461, 0.25], ["Ge", "4d", 0, 0.5, 0.25], ["Ge", "8i", 0.3815, 0, 0], ["Sb", "4e", 0, 0, 0.2424], ["Sb", "8h", 0.195, 0.195, 0], ["Sb", "8j", 0.2319, 0.5, 0]], "relaxed_in": "r²SCAN+rVV10", "starting_structure": "a measured one from the Crystallography Open Database"}, "values": {"magnetic_order": "ferrimagnetic", "kind_of_order_is_decided_in_this_method": false, "net_moment_μB_per_formula_unit": 0.77, "magnetisation_T": 0.021, "site_moments_μB": {"Yb1": 0.19, "Yb2": 0.19, "Yb3": [0.27, -0.27]}, "spin_polarisation_at_fermi_level_percent": -47, "list_of_orders": [{"order": "the ground state's order (spins opposed in all of the Yb3–Yb3 pairs at 3.37 Å, none of the Yb1–Yb1 pairs at 3.97 Å, none of the Yb1–Yb2 pairs at 4.03 Å, half of the Yb3–Yb3 pairs at 4.62 Å and none at 4.65 Å)", "energy_meV_per_magnetic_atom": -1.3}, {"order": "spins opposed in all of the Yb3–Yb3 pairs at 3.37 Å, none of the Yb1–Yb1 pairs at 3.97 Å, none of the Yb1–Yb2 pairs at 4.03 Å, half of the Yb3–Yb3 pairs at 4.62 Å and half at 4.65 Å", "energy_meV_per_magnetic_atom": -1.3}, {"order": "spins opposed in all of the Yb3–Yb3 pairs at 3.37 Å, half of the Yb1–Yb1 pairs at 3.97 Å, 1/4 of the Yb1–Yb2 pairs at 4.03 Å, half of the Yb3–Yb3 pairs at 4.62 Å and none at 4.65 Å", "energy_meV_per_magnetic_atom": -1.3}, {"order": "parallel spins", "energy_meV_per_magnetic_atom": 0}]}, "ground_state": {"method": "r²SCAN+rVV10", "program": "dft", "energy_above_hull_meV_per_atom": 5}, "notes_on_the_results": {"notes": ["By their coarse meshes of k-points, the list's energies can be several meV off.", "The polarisation is averaged over about 0.1 eV, and is negative since it favours the minority spin.", "The magnetic order is undecided, since the lowest states are too close to rank with confidence. One of them has a net moment of 0.4 μB per formula unit, and the values are for another. Spins are opposed in all of the Yb3–Yb3 pairs at 3.38 Å and in half of the Yb2–Yb3 pairs at 3.90 Å. DFT often gives a metal weak moments that the real one lacks, so this one's may not be real.", "This is the lowest state found from 74 collinear starts. The list's distances and energies, per Yb, are from rougher runs with fewer k-points, on the structure relaxed from parallel spins. With the two compared states relaxed and with the full k-points, this state lies 1.3 meV per Yb below parallel spins. The list leaves out further states, from −1.3 up.", "r²SCAN puts ytterbium's filled 4f states too high, which often closes a gap, and then makes its magnetic order and spin polarisation unreliable.", "Its bands and formation energy have no values with spin–orbit coupling, since the further runs for that didn't find the crystal's magnetic state again.", "The sizes of their spin moments in μB with the coupling, and in brackets without it, are: Yb 0.13 (0.13 to 0.27), net 0.39 (0.00) per formula unit.", "Its moment on Yb probably comes from its 4f states lying too high, since divalent Yb has none."]}}